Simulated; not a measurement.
{"formula": "SrCaS2", "space_group": "R-3m", "property": "Seebeck coefficient against doping and temperature", "of": {"carriers": "electrons"}, "method": {"name": "Boltzmann equation at a constant relaxation time, on HSE06's bands with spin–orbit coupling, as our own script fitted them to its levels and r²SCAN's", "program": "The DFT code and BoltzTraP2 26.3.1", "known_error": "In our only tests with gaps over 1 eV in r²SCAN, on three oxides and TiCoSb, whose gaps reach 2.2 eV, it fell short of all 14 measured coefficients, typically by a third."}, "notes": ["BoltzTraP2 interpolated the bands from 226 k-points that symmetry leaves distinct, and misses further points near the edges by about 1 meV.", "Each mass is that of one parabolic band with as many electrons and the same conductivity or Seebeck coefficient.", "The values without an axis are for grains of all orientations side by side.", "While one sign of carrier conducts, the coefficient depends on how the relaxation time changes with energy, and not on its length. The second set of values has scattering in proportion to the density of states, which in doped crystals missed measurements by more, nearly always falling short, and sometimes had the wrong sign.", "The highest power factor is sought among the dopings of 10¹⁷ to 10²¹ per cm³ that give the coefficient the carriers' own sign, and leave the Fermi level within 0.5 eV of the gap.", "Doping only moves the Fermi level in the static crystal's bands, which is crude at 10²¹ per cm³. Phonon drag and polarons are left out, and whether the crystal can be so doped or so heated isn't calculated.", "The remaining notes are on the crystal's structure and ground state.", "The gap in r²SCAN+rVV10 is typically 20 to 30% too narrow, by our tests."], "values": {"net_doping_per_cm3": [1e+18, 1e+19, 1e+20, 1e+21], "seebeck_coefficient_microvolt_per_K": {"300 K": [-494, -298, -124, -31], "600 K": [-584, -386, -198, -61], "900 K": [-637, -439, -246, -89]}, "seebeck_coefficient_with_scattering_by_density_of_states_microvolt_per_K": {"300 K": [-444, -251, -90, -17], "600 K": [-536, -340, -156, -37], "900 K": [-589, -391, -201, -58]}, "seebeck_coefficient_by_axis_microvolt_per_K": {"a": {"300 K": [-494, -298, -124, -31], "600 K": [-584, -387, -198, -61], "900 K": [-637, -440, -246, -89]}, "c": {"300 K": [-494, -298, -123, -31], "600 K": [-584, -386, -197, -61], "900 K": [-637, -439, -246, -89]}}, "conductivity_over_relaxation_time_1e18_per_ohm_m_s": {"300 K": [0.069, 0.69, 6.8, 62], "600 K": [0.067, 0.67, 6.7, 62], "900 K": [0.066, 0.66, 6.5, 61]}, "conductivity_over_relaxation_time_by_axis_1e18_per_ohm_m_s": {"a": {"300 K": [0.069, 0.68, 6.8, 62], "600 K": [0.067, 0.67, 6.6, 62], "900 K": [0.066, 0.66, 6.5, 62]}, "c": {"300 K": [0.069, 0.69, 6.8, 62], "600 K": [0.067, 0.67, 6.7, 62], "900 K": [0.066, 0.66, 6.5, 61]}}, "fermi_level_above_the_conduction_band_bottom_eV": {"300 K": [-0.08, -0.02, 0.07, 0.35], "600 K": [-0.22, -0.1, 0.04, 0.34], "900 K": [-0.38, -0.2, 0.0, 0.33]}, "conductivity_mass_in_electron_masses": {"300 K": [0.41, 0.41, 0.42, 0.45], "600 K": [0.42, 0.42, 0.42, 0.46], "900 K": [0.43, 0.43, 0.43, 0.46]}, "seebeck_mass_in_electron_masses": {"300 K": [1.0, 1.0, 1.0, 1.0], "600 K": [1.0, 1.0, 1.0, 1.0], "900 K": [1.0, 1.0, 1.0, 1.1]}, "highest_power_factor_over_relaxation_time_1e10_W_per_m_K2_s": {"300 K": 10, "600 K": 29, "900 K": 52}, "doping_at_that_power_factor_per_cm3": {"300 K": 9e+19, "600 K": 2e+20, "900 K": 5e+20}, "seebeck_coefficient_at_that_power_factor_microvolt_per_K": {"300 K": -128, "600 K": -134, "900 K": -133}, "gap_of_these_bands_eV": 3.35}, "structure": {"cell": {"a": 4.133, "c": 20.271}, "sites": [["Sr", "3a", 0, 0, 0], ["Ca", "3b", 0, 0, 0.5], ["S", "6c", 0, 0, 0.2455]], "relaxed_in": "r²SCAN+rVV10", "starting_structure": "a calculated one from the Alexandria database"}, "ground_state": {"method": "r²SCAN+rVV10", "program": "dft", "energy_above_hull_meV_per_atom": 13, "magnetic_order": "none"}, "notes_on_the_results": {"notes": ["The bands are r²SCAN's, corrected by a fit to HSE06's own levels at 56 k-points. Near the edges the fit misses a point that is left out of it by about 2 meV, on average.", "The bands have a gap of 3.35 eV, against a gap of 2.78 eV in r²SCAN with spin–orbit coupling.", "Within 0.3 eV of their bottom, the conduction bands have minima at the zone-boundary point k = (0, 0.5, 1) (3 valleys). Here k is in the reciprocal axes of the conventional cell. Valleys with a barrier of under 15 meV between them count as one."]}, "run_times": {"this_property": ["r²SCAN single point, 2 runs (4 atoms): 5 s (108 k-points) and 8 s (392 k-points) on 4 vCPUs (AMD EPYC).", "r²SCAN single point with band energies, 2 runs (4 atoms, 108 k-points): 7 s (bands at 68 k-points) and 7 s (bands at 8 k-points) on 4 vCPUs (AMD EPYC).", "r²SCAN+SOC single point with band energies, 2 runs (4 atoms, 108 k-points): 10 s (bands at 8 k-points) and 22 s (bands at 48 k-points) on 4 vCPUs (Intel Xeon).", "r²SCAN+SOC single point with band energies, 2 runs (4 atoms, 108 k-points): 5 s (bands at 96 k-points) and 15 s (bands at 122 k-points) on 16 vCPUs.", "Gaussian-process model of a hybrid's correction to the bands, 3 runs: 1 to 2 s each on 4 vCPUs (AMD EPYC), summing to 4 s.", "HSE06+SOC single point with band energies, 2 runs (4 atoms, 49 k-points, light settings): 55 s (bands at 28 k-points) and 55 s (bands at 20 k-points) on 16 vCPUs (Intel Xeon).", "BoltzTraP2, band interpolation and Boltzmann transport (4 atoms, 6 bands, 226 irreducible k-points): 6 s on 4 vCPUs (AMD EPYC).", "BoltzTraP2, band interpolation and search for valleys (4 atoms, 6 bands, 226 irreducible k-points): 3 s on 4 vCPUs (AMD EPYC).", "Together these used 39 vCPU-minutes."]}}